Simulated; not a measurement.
{"material": "amorphous Zr₇₇Y₂₃ oxide", "nominal_atomic_percent": {"O": 65.34, "Y": 7.97, "Zr": 26.69}, "how_its_cells_were_made": "The learned potential PET-MAD-S 1.6 cooled 6 melts of about 100 atoms (starting temperature 3700 to 4400 K) at 97 to 290 K/ps, with its pressure corrected to DFT's, to 45% of their starting temperature, and then to 300 K in a few ps. VASP, in r²SCAN+rVV10 without spin, then relaxed each glass's atoms and volume at 0 K. Springs kept the hot anions from pairing. So fast a quench leaves more disorder than a real glass has, and the composition may really crystallise or unmix.", "cell": "Number 5 of 6. One cell's values scatter about the glass's.", "atoms_in_the_cell": {"O": 66, "Y": 8, "Zr": 27}, "structure": {"method": "A learned potential's quench, last relaxed in r²SCAN+rVV10 by our DFT code.", "cubic_cell_side_angstrom": 10.933, "positions_angstrom": {"O": [[6.44, 7.18, 1.52], [4.59, 0.53, 8.03], [3.96, 5.51, 4.84], [7.81, 10.44, 10.07], [2.83, 3.62, 8.27], [10.26, 6.58, 1.62], [9.94, 8.68, 5.52], [2.11, 6.61, 7.48], [8.91, 0.04, 4.89], [9.59, 6.3, 5.09], [8.24, 7.78, 10.37], [1.0, 0.17, 4.56], [8.44, 7.87, 7.67], [6.49, 4.27, 1.51], [8.78, 2.88, 7.49], [8.34, 5.31, 2.92], [7.5, 5.24, 9.63], [4.7, 4.76, 10.46], [0.52, 8.95, 7.57], [6.53, 2.74, 8.44], [9.07, 3.76, 0.73], [4.59, 3.1, 6.04], [4.01, 0.31, 3.12], [5.7, 7.67, 9.96], [6.34, 6.55, 4.65], [0.65, 4.13, 2.27], [10.32, 1.6, 6.03], [6.95, 10.85, 7.57], [7.67, 5.47, 6.64], [10.93, 1.53, 1.5], [0.54, 3.59, 7.1], [8.74, 1.54, 2.64], [3.06, 7.26, 10.32], [1.37, 4.85, 10.55], [8.3, 10.02, 1.66], [6.83, 3.29, 4.67], [4.49, 8.93, 4.77], [7.15, 1.93, 10.9], [4.07, 8.16, 1.89], [6.07, 8.15, 6.85], [3.62, 9.02, 7.57], [1.05, 1.92, 10.02], [9.56, 0.06, 7.73], [10.29, 3.99, 9.31], [1.93, 8.48, 5.26], [4.61, 2.17, 9.95], [4.1, 3.25, 3.07], [7.35, 8.87, 4.19], [3.64, 0.51, 5.55], [1.8, 3.03, 4.46], [0.47, 7.48, 9.77], [1.39, 0.81, 7.56], [3.12, 5.67, 1.78], [5.26, 10.36, 10.68], [6.23, 1.65, 2.67], [9.68, 3.73, 4.44], [1.98, 9.81, 2.18], [2.17, 9.97, 10.13], [5.95, 9.79, 2.23], [10.56, 5.93, 7.36], [5.22, 5.58, 7.54], [9.47, 1.73, 9.87], [6.36, 0.52, 5.17], [10.39, 10.29, 10.89], [3.04, 0.97, 0.73], [1.13, 5.98, 4.37]], "Y": [[3.91, 7.26, 6.26], [8.19, 5.95, 0.82], [4.97, 2.84, 1.06], [10.88, 2.0, 3.81], [9.7, 8.98, 9.18], [2.9, 0.96, 9.34], [1.31, 6.73, 0.72], [2.45, 2.38, 6.36]], "Zr": [[5.84, 4.78, 5.62], [10.83, 10.44, 6.15], [7.49, 10.86, 3.37], [0.12, 3.36, 0.3], [6.2, 0.79, 9.35], [1.11, 5.02, 8.52], [5.18, 10.16, 6.62], [4.55, 6.56, 0.48], [1.15, 0.05, 0.75], [10.32, 5.46, 3.28], [5.69, 7.99, 3.32], [8.01, 7.59, 5.68], [8.93, 0.72, 0.6], [10.7, 1.93, 8.2], [8.17, 3.35, 9.61], [2.68, 10.05, 4.23], [0.44, 7.27, 5.97], [8.16, 1.08, 6.43], [9.52, 4.5, 6.36], [4.04, 10.2, 1.4], [4.77, 3.86, 8.7], [7.71, 3.38, 2.78], [4.92, 1.82, 4.32], [6.89, 9.06, 0.32], [6.88, 6.9, 8.53], [2.13, 8.39, 8.83], [2.65, 4.66, 3.51]]}}, "density": {"method": "The volume that VASP's r²SCAN+rVV10 gave after the learned potential's quench.", "known_error": "It was 4% from the measured density (root mean square) in 45 oxide glasses and dense films.", "g_per_cm3": 5.38}, "thermal_conductivity": {"method": "Calculated by the harmonic theory of Allen and Feldman, in r²SCAN+rVV10 without spin, by our plane-wave PAW DFT code. That relaxed the cell's atoms again at its volume, to 0.003 eV/Å, and found its force constants by perturbation theory, at 500 eV and Γ. They were interpolated to 4×4×4 wavevectors, with the long-ranged forces of the Born charges. A mode's diffusivity sums its couplings to the others by the heat flux, and we gave that sum's delta function a Gaussian's standard deviation of 1.1 meV, which is four spacings of the lower half of the modes. The modes have Bose–Einstein statistics, and the structure is frozen at every temperature. Anharmonicity, the long free paths of sound waves, any electrons' heat and a film's interfaces are left out.", "known_error": "It usually reads low, and it failed its check on films. For about 55 bulk oxide glasses at room temperature, it gave a median 0.8 of the measured value, and 0.65 to 1.1 for eight in ten. About a quarter of those were measured as diffusivities, which we multiplied by our own heat capacities. For 19 oxide and nitride films the median was 0.8 too, but that range was 0.5 to 1.6, and it predicted the changes between one laboratory's films no better than assuming none. In–Zn and In–Ga–Zn oxides read 0.45 to 0.75, and no oxide of Hf or Zr could be checked. Other temperatures are nearly unchecked, and the cold values can be much lower still, as Si₃N₄'s was at 100 K.", "cautions": ["Some of these results are doubtful; see the notes after them."], "at_300_k_w_per_m_k": 1.02, "along_x_y_and_z_at_300_k_w_per_m_k": [1.05, 0.988, 1.03], "by_temperature_w_per_m_k": {"100 K": 0.494, "150 K": 0.704, "200 K": 0.852, "250 K": 0.953, "300 K": 1.02, "400 K": 1.11, "500 K": 1.15, "600 K": 1.18}, "notes_on_the_results": {"cautions": ["In this cell, the Bragg reflections are near or over our limit for a glass, so there may be some crystalline order."]}}, "dielectric_response": {"method": "Perturbation theory in r²SCAN+rVV10 by our DFT code, on a shifted 2×2×2 mesh, with the ions' part from the harmonic modes at Γ. One soft mode can dominate that part in a cell.", "known_error": "These weren't themselves checked against measurements. In 356 oxide cells both constants were a median 2% above those of a method in VASP, whose static constant erred by about 25% against measured oxides. That one was 1.6 to 1.8 times too high for five of nine films with much La or Zr, and only 0.4 to 0.6 of the four highest measured constants, those of Nb₂O₅, SrTa₂O₆, LaLuO₃ and a bismuth borate.", "electronic_dielectric_constant": 4.49, "static_dielectric_constant": 23.1, "mean_born_charges_e": {"O": -2.54, "Y": 3.93, "Zr": 5.05}}, "notes_on_the_results": {"remarks": ["5 of the 6 melts showed Bragg peaks at first, and ended amorphous only when cooled again, faster."]}, "run_times": ["r²SCAN+rVV10 relaxation, perturbation theory with a field and Allen–Feldman sums in our DFT code (101 atoms): 696 s on 16 vCPUs (AMD EPYC)."]}